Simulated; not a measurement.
{"formula": "Pd3AuZn4", "space_group": "P4/mmm", "property": "Mössbauer parameters", "of": {"nucleus": "197Au"}, "method": {"name": "r²SCAN", "program": "dft", "known_error": "Those of linear gold(I) were 11 to 38% too small, and those of square-planar gold(III) up to 1.9 mm/s off, most of all where the measured one is near zero."}, "notes": ["Spin–orbit coupling is left out, which can move the gradients at and beside Au. In our tests it moved some heavy elements' by next to nothing, and Bi's in Bi₂Se₃ by over half."], "structure": {"cell": {"a": 2.92, "c": 13.477}, "sites": [["Pd", "1a", 0, 0, 0], ["Pd", "2g", 0, 0, 0.2428], ["Au", "1b", 0, 0, 0.5], ["Zn", "2h", 0.5, 0.5, 0.1216], ["Zn", "2h", 0.5, 0.5, 0.3642]], "relaxed_in": "r²SCAN", "starting_structure": "a calculated one from the Alexandria database"}, "values": {"sites": {"Au": {"isomer_shift_mm_per_s": null, "quadrupole_splitting_mm_per_s": 0.91, "Vzz_1e21_V_per_m2": 8.56, "asymmetry": 0, "Vzz_axis": "along c"}}}, "ground_state": {"method": "r²SCAN", "program": "dft", "energy_above_hull_meV_per_atom": 8, "magnetic_order": "none"}, "notes_on_the_results": {"notes": ["The parameters are for atoms at rest. Velocities are for the γ ray of 77.3 keV. The splitting has the sign of eQVzz, for the ground level's tabulated quadrupole moment Q of +547 mb (Stone, IAEA, INDC(NDS)-0833, 2021).", "At Au the isomer shift comes out as +2.12 mm/s.", "At Au, a coarser mesh of k-points changes the quadrupole splitting by 0.06 mm/s.", "By Löwdin's projections in the DFT code, Au's d orbitals hold 9.78 electrons, and dxy + dx²−y² − (dxz + dyz)/2 − dz² is −0.01, with z along the axis of Vzz. These counts move charge from anions to cations, so they compare only between sites with like neighbours, and to about 0.03 electron. A positive imbalance makes Vzz more positive, but uneven p orbitals, which aren't counted, often outweigh it.", "The isomer shift is against a source in Pt, from the density at the nucleus by a straight line that is fitted to the measured shifts of 12 sites. It misses those by nearly a fifth of their range, so the shift isn't given as a value."]}, "run_times": {"this_property": ["r²SCAN single point with electric field gradients (8 atoms, 3,528 k-points): 70 s on 4 vCPUs (Intel Xeon).", "r²SCAN single point with electric field gradients on a coarser k-mesh as a check (8 atoms, 1,734 k-points): 22 s on 4 vCPUs (Intel Xeon).", "r²SCAN single point (8 atoms, 864 k-points): 26 s on 4 vCPUs (AMD EPYC).", "Together these used 7.9 vCPU-minutes."]}}